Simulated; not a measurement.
{"formula": "BiSiSe3", "space_group": "R-3", "property": "point defect", "of": {"defect": "I on Se's site"}, "method": {"name": "HSE06 supercell at one k-point, with the atoms held where r²SCAN+rVV10 left them after a search in PBEsol, and corrected for its size", "program": "VASP 6.6.1, with our DFT code for the band gap and the permittivities, our DFT code for the step to the valence-band top, and pydefect 0.10.1 for the correction", "known_error": "Twenty donors' levels were 0.13 eV from measured ones on average, but the eight deeper than 0.1 eV were 0.3 off and the worst 1.2. Any check of this hybrid's levels against measurement, here or in the notes, used r²SCAN's step from the supercell's highest filled level to the valence-band top. None was repeated with the hybrid's own step, which is used here. That step is calculated in our DFT code, and is taken to be the same in VASP."}, "notes": ["Charges from +1 to −1 were calculated, in a supercell of 50 atoms whose images lie 10.4 Å apart. There, at one mean-value k-point, away from Γ, VASP relaxed ten defect structures with PBEsol, and then, with r²SCAN+rVV10, the best at each charge that the defect held. A relaxation stops, often at its first step in the second functional, once it is predicted to gain under 4 meV more in the first or 8 meV in the second, and that gain is counted. One that runs out of steps may have up to 50 meV left. The size correction (after Kumagai and Oba) uses a static permittivity of 7 to 29 by axis.", "Only the nearest neighbours are listed, so longer bonds may be left out.", "The remaining notes are on the crystal's structure and ground state.", "The ground state's two gaps alone don't show whether spin–orbit coupling has inverted the bands.", "Without spin–orbit coupling, the gap in r²SCAN+rVV10 of a compound of Pb, Bi or Po can be far wider than the real one, as it is in PbTe and Bi₂Te₃.", "With spin–orbit coupling a gap in r²SCAN+rVV10 is usually too narrow, unless the bands are inverted, so it needn't be nearer the real one than the gap without."], "values": {"host_band_gap_eV": 1.3, "stable_charges": [1, -1], "transition_levels": [{"charges": "+1/-1", "above_valence_band_eV": 0.97, "below_conduction_band_eV": 0.33}]}, "structure": {"cell": {"a": 6.797, "c": 20.546}, "sites": [["Bi", "6c", 0, 0, 0.1671], ["Si", "6c", 0, 0, 0.4442], ["Se", "18f", 0.0018, 0.3207, 0.5908]], "relaxed_in": "r²SCAN+rVV10", "starting_structure": "a guess, made by putting other elements into another crystal's structure, and relaxing or resizing it with learned potentials"}, "ground_state": {"method": "r²SCAN+rVV10", "program": "our DFT code", "energy_above_hull_meV_per_atom": 0, "magnetic_order": "none"}, "notes_on_the_results": {"notes": ["VASP then ran HSE06 on four of the defect's structures and on the perfect cell, with the atoms held. Those are the states that were stable in r²SCAN or might become so, and the hybrid hasn't tested any other charge. The valence-band top is the perfect cell's highest level, moved by HSE06's own step from its k-point to the true top, and the gap of 1.3 eV is HSE06's by our DFT code. These values leave out spin–orbit coupling, which narrows the ground state's gap by 0.52 eV. The step from the perfect cell's highest filled level to the valence-band top is 0.53 eV, by two HSE06 runs in our DFT code on r²SCAN+rVV10's structures: the perfect supercell at its one k-point, and the crystal's own cell on a k-mesh. Having only one k-point shifts that level, usually downwards through the exact exchange, and counting the step from it cancels that error.", "As the Fermi level rises through the gap, the defect's charge goes from +1 to −1. (+1/−1) lies 0.97 eV above the valence-band top and 0.33 eV below the conduction-band bottom. It takes more than one electron at once (negative U), and there the charge 0 lies 0.26 eV higher.", "Counting from the valence-band top, the study from r²SCAN+rVV10's energies, in the same gap, has (+1/−1) at 0.96 eV.", "At a charge of +1, it has 1 Si at 2.55 Å, where Se had 1 Si at 2.29 Å. At a charge of −1, it has 1 Si at 2.49 Å, where Se had 1 Si at 2.29 Å, and lies 0.6 Å off the site."]}, "run_times": {"this_property": ["Our DFT code, r²SCAN single point, 2 runs (10 atoms): 10 s (50 k-points) and 22 s (196 k-points) on 4 vCPUs (Intel Xeon).", "Our DFT code, r²SCAN single point with band energies, 2 runs (10 atoms, 50 k-points): 9 s (bands at 3 k-points) and 19 s (bands at 36 k-points) on 4 vCPUs.", "Our DFT code, HSE06 single point with band energies (10 atoms, 4×4×4 k-mesh, bands at 1 k-point): 2.0 min on 16 vCPUs (Intel Xeon).", "Our DFT code, r²SCAN single point with band energies (10 atoms, 81 k-points, bands at 4 k-points): 10 s on 4 vCPUs (Intel Xeon).", "Our DFT code, r²SCAN DFPT Γ-point phonons, permittivity and Born charges with their ground state (10 atoms, 98 k-points, further k-points of its own for the field's response): 97 s on 16 vCPUs (Intel Xeon).", "pydefect, finite-size charge corrections, 28 runs: 2 to 6 s each on 4 vCPUs, summing to 84 s.", "Our DFT code, HSE06 single point of the perfect supercell for the step to the valence-band top (50 atoms, 1 k-point): 10 s on 16 vCPUs (Intel Xeon).", "Our DFT code, HSE06 single point with band edges for the step to the valence-band top (10 atoms, 100 k-points): 12 s on 16 vCPUs (Intel Xeon).", "Its runs, timed or not, include those on the perfect crystal, and the semilocal search for the defect's structures."]}}